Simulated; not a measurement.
{"film": "amorphous In–Ga–Zn oxide (In:Ga:Zn = 3:1:1)", "defect": "one or two trapped holes", "series": "Trapped holes in amorphous In–Ga–Zn oxide (In:Ga:Zn = 3:1:1), from site to site", "method": "Plane-wave PAW DFT in our DFT code, at the one k-point (¼, ¼, ¼) and at the film's own fixed lattice. r²SCAN found the structures, with the middle of a smooth cutoff at 330 eV in the searches and then at 540 eV. HSE06, DD-PBE0 and HISS are single points at those structures, at 510 eV. DD-PBE0 has 1/ε∞ = 0.26 of exact exchange, by the film's calculated ε∞, and HISS is a double range-separated hybrid. An even number of electrons was relaxed without spin, and then tested for a lower magnetic state in r²SCAN, but not in the hybrids. \"HSE06, relaxed\" is no single point, but has each structure converged again in HSE06. At each charge DFT relaxed starting structures about the site. Where a first round of those gave a form of the wanted sort, with an even number of electrons, a learned potential proposed more. The lowest form of that sort was taken, which needn't be the lowest in the cell. Where hops were searched, it then settled, step by step, into any lower minimum that it reaches with its charge kept, either over less than 0.2 eV or, if that minimum is no hop away, by a way no higher than its lowest hop. The film wasn't annealed about it. No atom comes or goes, and charge 0 is the perfect film. At +2 two O are bonded, as a peroxide. The first starts lay within about 3.5 Å of the chosen O, and were followed wherever they relaxed to. At +1 one hole is trapped, within 4.2 Å of the chosen O, and may lie on other atoms. A single hole counts as trapped if two atoms have at least 0.45 of its spin in r²SCAN, by Hirshfeld's moments. r²SCAN tends to spread a hole, and to distort the film too little about it. It may find none where a hybrid would, and the hybrids' single points may bind one too weakly. That, or a missed form, would make the correlation energy U too low. So a hole was also relaxed in HSE06 directly, with the metals pushed back from one O near the defect, and the spin set there. It began from r²SCAN's lowest minimum, or from the form with no hole, and r²SCAN's starts may include its result. In \"HSE06, relaxed\", levels and comparisons between sites take the lower of the two forms, unless that hole went over 4.2 Å away. Where it's over 0.1 eV the lower, those comparisons leave out the other methods' values that involve this charge, as a film's means always do. They leave out those values in every method where HSE06's hole didn't stay at the defect, and r²SCAN's lies over 0.2 eV above one that spread or went elsewhere. A formation energy has the Fermi level at the same method's conduction edge and has Kumagai and Oba's correction for a charge's images. A level (q/q′) is the Fermi level at which those charges' lowest forms tie. Unless they say otherwise, levels are counted from the same method's conduction edge in the perfect cell, with its atoms at rest, so a positive one is in the band. The valence edge is that cell's highest filled level, and a level under it means that the holes would rather be in the band. Two charges' forms may lie at different places, and what is calculated from both then includes the energy of that move. The edges are from a 2×2×2 mesh through Γ. Electrons that spread over more than a quarter of the atoms are the band's, and give no value. Atoms' charges and spins, lengths and harmonic wavenumbers are r²SCAN's, the last with all but the defect's own atoms held. A free energy adds the ideal gases, those atoms' modes and an O₂'s spin states, less the chosen O's three modes for each O of the film that those atoms include or replace, and no other change in the film's vibrations or edges. To see whether the glass itself had relaxed, each of r²SCAN's forms was undone and relaxed, which can miss a gain. A form one hop away wasn't, and may include one. It's the end of a hop that was recorded, and others may end lower. In, Ga and Zn count as bonded to O, F or N within 2.65, 2.35 and 2.5 Å, and to Cl within 0.35 more. Two anions are bonded within 2.1 Å, or 2.3 with Cl. A metal's count of O leaves out an added O₂. Its bond to O is broken or made if it passes that length by 0.15 Å on both sides. Coordinates are in Å from the middle of the defect's anions, or from the O that has most of a lone hole, as are a form's distances to the chosen site and to other forms. The film's change leaves out any atom that is added or taken out, with its bonds.", "film's_making": "The film is modelled by 8 cubic, periodic and stoichiometric cells of 168 atoms, with no surface and no hydrogen of their own. A learned potential cooled each from a melt, at 10 K/ps from 1,900 to 700 K, at no pressure. r²SCAN relaxed the cells to zero pressure, though a cube keeps a shear stress of about 1 GPa, and aged them: it put a vacancy (neutral, and +2) or a proton at each O, or a hydride beside each metal atom, relaxed, undid that and relaxed again, and kept any form that was over 0.04 eV lower with no O–O or metal–metal bond. A wider search can still find lower ones. A sputtered or ALD film isn't made so, and its structure may differ.", "known_errors": "At 30 sites of ten such defects in three compositions, r²SCAN's search was repeated with up to twice the starts and other random shakes. Of their 55 forms, 51 kept their energy within 0.05 eV. The other four differed by 0.3 to 0.5 eV (20 to 35% of r²SCAN's mean gap), two each way, so a search can miss a lower form. In cells four times as large, relaxed again in r²SCAN at the lower cutoff and with no new search, 55 formation energies moved by 0.13 eV, and 39 levels by 0.12 (root mean squares; both about 9% of that gap). Those of charged added O, of two holes and of two trapped electrons moved by up to 0.5. One lone hole spread further there. At the same structures, 16 r²SCAN levels differed in VASP by 0.04 eV, and 47 formation energies by 0.08 (root mean squares; 3 and 6% of that gap). From each method's conduction edge, 27 two-electron levels of added O, and of N, F or Cl in an O's place, lay on average 0.60 eV higher in r²SCAN than in the RPA with G₀W₀'s edge, and 0.42 higher in HSE06 (20 and 14% of G₀W₀'s gap). DD-PBE0's and HISS's differed from the RPA's by 2 and 4% of it (root mean squares).", "lab_check": "No energy or level of this defect in an amorphous film was compared with a measurement, so those and their trends with composition are unchecked. We found no sound measured energy of a peroxide of In, Ga or Zn. In crystals, the enthalpies of making Li₂O₂, SrO₂ and BaO₂ from their metals' oxides and O₂ were compared with measured ones, at 298 K and with r²SCAN's harmonic modes. HSE06's were too high by 0.29 eV for each added O (a root mean square; 49% of their size), which misses our bar of 0.2 eV, DD-PBE0's by 49%, HISS's by 41% and r²SCAN's by 27%. HSE06's changes between metals were off by 17% of the measured changes, within our bar of 50%. In crystalline β-Ga₂O₃ a spin resonance is put down to a hole that traps itself on one O, though that is disputed. r²SCAN's search found none there, which is a miss. HSE06's direct relaxation was added after that, and so doesn't count, but traps one, with its level 0.14 eV (3% of the gap) over the valence edge. HSE06's gap of amorphous InGaZnO₄ is 21% under measured ones, and DD-PBE0's and HISS's are 8 to 9% over.", "cell": {"atoms": "In42 Ga14 Zn14 O98", "side_Å": 13.04, "film's_density_g/cm³": 6.27}, "site": "cell 6, site 92, an O that was chosen for having the largest share of its cell's highest filled level in r²SCAN", "that_O_in_the_perfect_film": {"its_metals_(and_how_many_O_each_has)": "Zn at 1.88 Å (4 O), Zn at 1.97 Å (4 O), In at 2.09 Å (5 O)", "Bader_charge_e": -1.25, "electron's_potential_energy_over_the_mean_at_O_eV": 0.72, "atoms_within_3.5_Å_of_it_xyz": "O 0.00 0.00 0.00; Zn -1.70 0.11 0.79; Zn 1.73 0.27 0.89; In 0.38 1.41 -1.49; O 1.69 2.10 0.25; O 2.82 -1.04 -0.21; O -1.65 2.13 -1.38; O -2.97 -0.83 -0.31; O 1.60 -0.32 2.71; O 0.27 -2.83 1.41; O -0.47 -2.52 -2.08; In -0.21 -1.46 2.96; Zn 1.95 -2.63 0.50; O -0.13 0.46 -3.31; O -2.11 -0.66 2.59; O -2.53 1.80 1.50"}, "cell's_gap_eV": {"r²SCAN": 1.22, "HSE06": 2.29, "DD-PBE0": 3.08, "HISS": 3.23, "HSE06, relaxed": 2.36}, "calculated_static_permittivity_in_the_correction": 13.9, "charges": [{"charge": "+2", "starting_structures": "51, of which 6 shared their charge with a band, or had no bond to hold it", "it_is": "a peroxide ion", "bonds": ["O–O at 1.489 Å"], "its_anions": [{"atom": "O", "its_metals_(and_how_many_O_each_has)": "Zn at 2.02 Å (4 O), In at 2.24 Å (4 O)", "Bader_charge_e": -0.68}, {"atom": "O", "its_metals_(and_how_many_O_each_has)": "Zn at 2.08 Å (4 O), Zn at 2.08 Å (4 O), In at 2.18 Å (6 O)", "Bader_charge_e": -0.72}], "from_the_chosen_site_Å": 3.16, "film's_change": {"furthest_move": "O by 1.47 Å", "move_over_0.5_Å": "5 O and 2 Zn", "bonds_broken": "3 In–O and 1 Zn–O", "bonds_made": "1 In–O and 2 Zn–O"}, "atoms_within_3.5_Å_xyz": "O 0.06 0.15 -0.73; O -0.06 -0.15 0.73; Zn -0.05 -1.74 -1.42; Zn -1.31 -1.75 1.20; Zn -1.48 0.95 1.77; In 1.58 -1.42 1.41; In 2.19 0.69 -1.14; O 2.94 -0.14 0.54; O -2.95 0.24 0.63; O 1.59 -2.57 -0.50; O -1.55 2.57 0.82; O -1.08 -3.01 -0.29; In -2.62 1.64 -0.94", "its_own_atoms'_wavenumbers_cm⁻¹": [856, 482, 400, 328, 309, 245], "formation_energy_eV": {"r²SCAN": 2.83, "HSE06": 3.18, "DD-PBE0": 3.89, "HISS": 4.32, "HSE06, relaxed": 3.26}, "of_which_the_images'_correction_in_r²SCAN_eV": 0.36}, {"charge": "+1", "starting_structures": "11, of which 10 trapped their charge on other atoms", "atoms_with_at_least_0.1_of_the_hole's_spin": [{"atom": "O", "its_metals_(and_how_many_O_each_has)": "Zn at 1.91 Å (4 O), Zn at 2.03 Å (4 O), In at 2.19 Å (5 O)", "Bader_charge_e": -0.95, "spin": 0.55}, {"atom": "O", "its_metals_(and_how_many_O_each_has)": "Zn at 1.92 Å (4 O), Zn at 1.99 Å (4 O), In at 2.19 Å (6 O), In at 2.25 Å (5 O)", "Bader_charge_e": -1.21, "spin": 0.13, "from_the_first_Å": 2.57}], "from_the_chosen_site_Å": 0.05, "film's_change": {"furthest_move": "O by 0.79 Å", "move_over_0.5_Å": "1 O"}, "atoms_within_3.5_Å_xyz": "O 0.00 0.00 0.00; Zn -1.73 0.10 0.80; Zn 1.81 0.23 0.91; In 0.42 1.43 -1.61; O 1.58 2.01 0.23; O -1.62 2.08 -1.42; O 2.79 -1.10 -0.18; O -2.95 -0.86 -0.30; O 1.60 -0.38 2.69; O 0.27 -2.88 1.40; O -0.45 -2.49 -1.99; O -0.10 0.36 -3.30; In -0.22 -1.52 2.98; Zn 1.97 -2.71 0.52; O -2.09 -0.70 2.58; O -2.54 1.76 1.48", "formation_energy_eV": {"r²SCAN": 1.35, "HSE06": 1.87, "DD-PBE0": 2.23, "HISS": 2.41, "HSE06, relaxed": 1.81}, "of_which_the_images'_correction_in_r²SCAN_eV": 0.11, "the_hole_as_it_relaxed_in_HSE06_directly,_with_that_method's_lengths_and_spins": {"atoms_with_at_least_0.1_of_the_hole's_spin": [{"atom": "O", "its_metals_(and_how_many_O_each_has)": "Zn at 1.97 Å (4 O), Zn at 2.13 Å (4 O), In at 2.23 Å (5 O)", "spin": 0.8}, {"atom": "O", "its_metals_(and_how_many_O_each_has)": "Zn at 1.91 Å (4 O), Zn at 2.01 Å (4 O), In at 2.20 Å (6 O), In at 2.23 Å (5 O)", "spin": 0.1, "from_the_first_Å": 2.53}], "from_the_chosen_site_Å": 0.11, "from_the_other_charges'_forms_Å": {"+2": 3.2}, "film's_change": {"furthest_move": "O by 0.25 Å"}, "formation_energy_eV": {"HSE06, relaxed": 1.83}}}], "between_the_charges'_forms_in_r²SCAN_Å": {"+2 and +1": 3.2}, "levels_from_the_conduction_edge_eV": {"(+2/0)": {"r²SCAN": -1.42, "HSE06": -1.59, "DD-PBE0": -1.95, "HISS": -2.16, "HSE06, relaxed": -1.63}, "(+2/+1)": {"r²SCAN": -1.48, "HSE06": -1.32, "DD-PBE0": -1.67, "HISS": -1.91, "HSE06, relaxed": -1.44}, "(+1/0)": {"r²SCAN": -1.35, "HSE06": -1.87, "DD-PBE0": -2.23, "HISS": -2.41, "HSE06, relaxed": -1.81}}, "those_levels_over_the_valence_edge_eV": {"(+2/0)": {"r²SCAN": -0.19, "HSE06": 0.7, "DD-PBE0": 1.13, "HISS": 1.06, "HSE06, relaxed": 0.73}, "(+2/+1)": {"r²SCAN": -0.25, "HSE06": 0.97, "DD-PBE0": 1.41, "HISS": 1.31, "HSE06, relaxed": 0.91}, "(+1/0)": {"r²SCAN": -0.13, "HSE06": 0.42, "DD-PBE0": 0.85, "HISS": 0.82, "HSE06, relaxed": 0.54}}, "correlation_energy_U,_the_second_electron's_level_less_the_first's_eV": {"r²SCAN": 0.13, "HSE06": -0.55, "DD-PBE0": -0.56, "HISS": -0.5, "HSE06, relaxed": -0.37}, "notes": ["In r²SCAN the level (+2/0) is under the valence edge, so that charge's holes would rather be in the band.", "In r²SCAN the level (+2/+1) is under the valence edge, so that charge's holes would rather be in the band.", "In r²SCAN the level (+1/0) is under the valence edge, so that charge's holes would rather be in the band."], "note_on_the_runs": "A run of rough relaxations has up to four, with the time of all and the steps of the longest.", "run_times": ["rough r²SCAN relaxations of a search, in our DFT code, 32 runs (168 atoms): 79 to 2,522 s each on 4 vCPUs (AMD EPYC, Intel Xeon).", "relaxations with a learned potential, and not DFT (168 atoms): 6 s on one shared H100.", "r²SCAN relaxation and single point, in our DFT code, 5 runs (168 atoms): 151 to 533 s each on 8 vCPUs (AMD EPYC).", "single points in HSE06, DD-PBE0, HISS, with the search for lower states, in our DFT code, 2 runs (168 atoms): 43 to 106 s each on one H100.", "HSE06 relaxation and single point, in our DFT code, 3 runs (168 atoms): 26 to 66 s each on one H100.", "r²SCAN force constants by finite differences, in our DFT code, 2 runs (168 atoms): 334 to 481 s each on 8 vCPUs (AMD EPYC, Intel Xeon).", "rough r²SCAN relaxations of a search, in our DFT code (168 atoms): 49 s on 8 vCPUs (AMD EPYC).", "single points in HSE06, DD-PBE0, HISS, with the search for lower states, in our DFT code (168 atoms): 42 s on one H200.", "HSE06 relaxation and single point, in our DFT code (168 atoms): 29 s on one H200.", "single points in r²SCAN, HSE06, DD-PBE0, HISS, with the search for lower states, in our DFT code (168 atoms): 120 s on one H200.", "single points in HSE06, with the search for lower states, in our DFT code (168 atoms): 41 s on one H200."]}